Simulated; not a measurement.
{"formula": "C7H3ClN4", "space_group": "P2_1/c", "property": "electric field gradients and quadrupole couplings", "method": {"name": "r²SCAN+rVV10", "program": "dft", "known_error": "In our tests on 74 crystals, 83 quadrupole couplings of various elements lay typically 10% from the measured ones, and within 25% four times in five, though small ones can be far off."}, "notes": ["The gradients are for atoms at rest. Vzz is the tensor's principal value of largest size. A coupling is the size of eQVzz/h, for the isotope's tabulated quadrupole moment Q (Stone, IAEA, INDC(NDS)-0833, 2021). A site's number counts its element's sites in the structure's order.", "Our tests had no ²H, and no ¹⁴N in a molecule. Where water or a CH₃, NH₃ or NH₄ group turns, a measured coupling is an average, and can be far smaller.", "The remaining notes are on the crystal's structure and ground state.", "In a crystal of molecules, the gap in r²SCAN+rVV10 was typically 35 to 45% narrower than by G₀W₀ in our tests."], "values": {"sites": {"C1": {"Vzz_1e21_V_per_m2": -3.24, "asymmetry": 0.31}, "C2": {"Vzz_1e21_V_per_m2": -2.02, "asymmetry": 0.72}, "C3": {"Vzz_1e21_V_per_m2": -2.14, "asymmetry": 0.59}, "C4": {"Vzz_1e21_V_per_m2": -3.16, "asymmetry": 0.02}, "C5": {"Vzz_1e21_V_per_m2": -2.5, "asymmetry": 0.68}, "C6": {"Vzz_1e21_V_per_m2": -3.49, "asymmetry": 0.08}, "C7": {"Vzz_1e21_V_per_m2": -3.48, "asymmetry": 0.58}, "H1": {"Vzz_1e21_V_per_m2": 2.89, "asymmetry": 0.09, "isotope": "2H", "quadrupole_coupling_size_MHz": 0.199, "highest_NQR_line_MHz": 0.154}, "H2": {"Vzz_1e21_V_per_m2": 2.63, "asymmetry": 0.16, "isotope": "2H", "quadrupole_coupling_size_MHz": 0.182, "highest_NQR_line_MHz": 0.144}, "H3": {"Vzz_1e21_V_per_m2": 2.81, "asymmetry": 0.07, "isotope": "2H", "quadrupole_coupling_size_MHz": 0.194, "highest_NQR_line_MHz": 0.149}, "N1": {"Vzz_1e21_V_per_m2": -10.5, "asymmetry": 0.36, "isotope": "14N", "quadrupole_coupling_size_MHz": 5.19, "highest_NQR_line_MHz": 4.36}, "N2": {"Vzz_1e21_V_per_m2": -7.24, "asymmetry": 0.54, "isotope": "14N", "quadrupole_coupling_size_MHz": 3.58, "highest_NQR_line_MHz": 3.17}, "N3": {"Vzz_1e21_V_per_m2": 3.17, "asymmetry": 0.78, "isotope": "14N", "quadrupole_coupling_size_MHz": 1.57, "highest_NQR_line_MHz": 1.48}, "N4": {"Vzz_1e21_V_per_m2": -6.33, "asymmetry": 0.77, "isotope": "14N", "quadrupole_coupling_size_MHz": 3.13, "highest_NQR_line_MHz": 2.95}, "Cl": {"Vzz_1e21_V_per_m2": 35.1, "asymmetry": 0.22, "Vzz_axis": "towards a neighbouring C", "isotope": "35Cl", "quadrupole_coupling_size_MHz": 69.3, "highest_NQR_line_MHz": 34.9}}}, "structure": {"cell": {"a": 5.707, "b": 7.856, "c": 16.675, "beta": 106.06}, "sites": [["C", "4e", 0.0489, 0.224, 0.4868], ["C", "4e", 0.0576, 0.7242, 0.3761], ["C", "4e", 0.087, 0.2078, 0.5741], ["C", "4e", 0.1264, 0.6748, 0.5689], ["C", "4e", 0.1912, 0.169, 0.745], ["C", "4e", 0.2078, 0.1405, 0.4491], ["C", "4e", 0.337, 0.0949, 0.7022], ["H", "4e", 0.2312, 0.1572, 0.8118], ["H", "4e", 0.3991, 0.0577, 0.5903], ["H", "4e", 0.4983, 0.0212, 0.7309], ["N", "4e", 0.0081, 0.742, 0.2958], ["N", "4e", 0.2561, 0.5958, 0.6218], ["N", "4e", 0.2804, 0.1154, 0.6189], ["N", "4e", 0.3375, 0.0687, 0.418], ["Cl", "4e", 0.3201, 0.614, 0.4242]], "relaxed_in": "r²SCAN+rVV10", "starting_structure": "a measured one from the Crystallography Open Database"}, "ground_state": {"method": "r²SCAN+rVV10", "program": "dft", "energy_above_hull_meV_per_atom": 394, "magnetic_order": "none"}, "notes_on_the_results": {"notes": ["By Löwdin's projections, Cl's p orbital along the axis of Vzz holds 1.26 electrons, and the two across it 1.91 each on average. These counts move charge from anions to cations, so they compare only between sites with like neighbours, and to about 0.03 electron. In our tests such counts followed large changes of a gradient, but not always those of about 10%.", "The remaining notes are on the crystal's structure and ground state.", "Its volume ends 5% smaller than in the measured structure from which it began. The calculation leaves out thermal and zero-point expansion."]}, "run_times": {"this_property": ["r²SCAN+rVV10 single point with electric field gradients (60 atoms, 60 k-points): 21 s on 16 vCPUs (Intel Xeon).", "r²SCAN+rVV10 single point (60 atoms, 60 k-points): 52 s on 16 vCPUs (Intel Xeon).", "Together these used 19 vCPU-minutes."]}}